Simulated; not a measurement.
{"formula": "CuSb3(PO4)6", "space_group": "R3", "property": "refractive index and optical absorption", "method": {"name": "r²SCAN by independent particles, moved to HSE06's gap, without excitons, local fields, phonons or spin–orbit coupling", "program": "dft", "known_error": "We have no test on magnets, and in our tests on 54 other crystals with direct gaps over 1.2 eV, it missed the refractive index measured below the gap by 3% on average."}, "notes": ["In a magnet one shift for all transitions is crude, and those within an ion's own shell, which colour many such crystals, are missing. If p, d or f levels of Sb form a band edge, spin–orbit coupling mixes them, which can brighten a weak or forbidden transition, though not one that parity forbids.", "The onsets share the error of HSE06's gap. In our tests on nine magnetic oxides of copper, HSE06's gap was always wider than the measured one, by 1.4 eV on average.", "Coordinates of k are in the reciprocal axes of the conventional cell.", "The remaining notes are on the crystal's structure and ground state.", "r²SCAN can choose the wrong magnetic order, or give one to a crystal that really has none."], "caution": "The crystal's structure or ground state is in some doubt; see the notes after the results.", "values": {"refractive_index_at_long_wavelengths": 1.73, "electronic_permittivity": 2.99, "refractive_index_at_589_nm": 1.8, "refractive_index_at_589_nm_by_polarisation": {"across c": 1.8, "along c": 1.79}, "birefringence_at_long_wavelengths": 0.011, "birefringence_at_589_nm": 0.012, "abbe_number": 9.5, "onset_of_direct_absorption_at_1_per_μm_eV": 3.0, "onset_above_band_gap_eV": 0.03, "onset_of_direct_absorption_at_10_per_μm_eV": 3.04, "direct_absorption_at_589_nm_per_μm": 0, "efficiency_of_an_ideal_solar_cell_0.5_μm_thick_by_direct_absorption_percent": 4.5}, "structure": {"cell": {"a": 8.249, "c": 22.212}, "sites": [["Cu", "3a", 0, 0, -0.0001], ["Sb", "3a", 0, 0, 0.2087], ["Sb", "3a", 0, 0, 0.4937], ["Sb", "3a", 0, 0, 0.7016], ["P", "9b", 0.0036, 0.2839, 0.0983], ["P", "9b", 0.0052, 0.7126, 0.6022], ["O", "9b", 0.0324, 0.2022, 0.4404], ["O", "9b", 0.0849, 0.2223, 0.752], ["O", "9b", 0.0887, 0.2221, 0.0501], ["O", "9b", 0.1347, 0.6661, 0.208], ["O", "9b", 0.1439, 0.4616, 0.8266], ["O", "9b", 0.1657, 0.7001, 0.9292], ["O", "9b", 0.1963, 0.7526, 0.3177], ["O", "9b", 0.2011, 0.7589, 0.6155]], "relaxed_in": "r²SCAN", "starting_structure": "a calculated one from the Alexandria database"}, "ground_state": {"method": "r²SCAN", "program": "dft", "energy_above_hull_meV_per_atom": 0, "magnetic_order": "ferromagnetic", "kind_of_order_is_decided_in_this_method": false}, "notes_on_the_results": {"notes": ["Every transition is moved up by 1.28 eV, which makes the least direct gap 3.00 eV, as in HSE06. The band gap in HSE06 is 2.98 eV, and without a phonon or the flip of a spin nothing is absorbed between the two.", "The transition across r²SCAN's least direct gap, at a point near k = (0.15, −0.14, 0.84), is weak: its Kane energy 2|p|²/m is 0.03 eV, as a mean over polarisations (0.02 across c and 0.05 along c). That is summed over the 2 transitions within about 0.03 eV of the lowest. No transition at that point up to 3.0 eV higher has a mean Kane energy of 1 eV. But absorption is strong just above that gap, so the transition across the least direct gap doesn't describe the edge.", "Up to 10 eV, the mean ε₂, smoothed, has peaks of 1.9 at 3.2 eV and 1.3 at 7.3 eV.", "Sunlight (AM1.5G) offers 2.0 mA/cm² above the band gap of 2.98 eV, of which a film 500 nm thick on a mirror, with no reflection at its front, absorbs 1.8. With only the radiative loss of a perfect absorber with that gap, a film's efficiency would be 4.5%.", "The remaining notes are on the crystal's structure and ground state.", "Learned potentials relaxed some other structures of this formula and put them higher, and DFT didn't calculate them, so one may still be lower.", "The magnetic order is undecided, since the lowest states are too close to rank with confidence. The spins lie 8.2 Å or more apart and hardly couple, so they would be paramagnetic at all but the lowest temperatures.", "Without a U, the gap in r²SCAN of a compound with moments on an open d shell can be several times too narrow."]}, "run_times": {"this_property": ["HSE06 single point with band energies (34 atoms, 16 k-points, bands at 3 k-points, spin-polarised): 2.1 min on 16 vCPUs (AMD EPYC).", "r²SCAN single point with independent-particle optics, 2 runs (34 atoms, 128 k-points, spin-polarised): 2.0 min (1 k-point for the optics, 48 empty bands) and 19 min (96 empty bands) on 16 vCPUs (AMD EPYC).", "Together these used 6.2 vCPU-hours."]}}